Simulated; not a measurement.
{"material": "amorphous SiO₂/largely crystalline HfO₂ with an oxide layer of 75% Ge and 25% Ba", "family": "dipole layers between amorphous silica and largely crystalline hafnia", "design": {"dopant": "Ba", "codopant": "Ge", "share": 75}, "added_cations_1e14_per_cm2": {"Ba": 1.81, "Ge": 5.44}, "method": "Learned potentials made this structure. NEP89 quenched the two films, and PET-MAD relaxed them, and then, with every mass set to 25 u, melted the middle of the stack at 5000 K, held it at 3200 K for 4.5 ps, cooled it to 1400 K in 9 ps and then to 100 K, and relaxed it. r²SCAN at 500 eV (PAW, Γ point, dipole correction) then relaxed it for up to 12 steps, towards 0.12 eV/Å. Atoms tagged 0 stayed where the potentials put them, and those tagged 2 moved as one body. The undoped stacks' and crystalline oxides' values were calculated beforehand in the DFT code, with the same PAW files. A threshold shift is the vacuum step of a blank, which is the same stack with a layer of HfO₂, less this stack's.", "check_against_measurements": "This method missed its check: for six elements, differences between mean shifts were 0.32 V off, where 0.25 was allowed and predicting no change gives 0.44. That supports a large change's direction, and not its size. The other quantities are unchecked. No measured shift was compared for Ba. No measured shift was compared for Ge.", "limits": "There is no silicon channel, gate metal or fixed charge, and the layer was put at the interface by hand. The potentials have no explicit long-range electrostatics. PET-MAD's energies favour large dipoles more than r²SCAN's do, so it probably exaggerates differences between layers. The slab's free faces can set its gap. The melt's height is fixed by an assumed volume for each oxide, which the added thickness mostly repeats.", "note": "This is one small glass. Its step scatters from glass to glass by 0.6 to 1.2 V, depending on the layer, so only the mean of many is a prediction. A state's shares are as the DFT code divides it among the atoms, and another division would give other shares.", "zero_of_the_shifts": "The blank only adds HfO₂ to HfO₂, which should shift nothing, yet its vacuum step lies 0.26 ± 0.05 V from that of the stack with no layer, for an unknown cause. So the zero of these shifts is unsure by about that much, and those from the blank were mostly more negative than the measured ones.", "threshold_shift_of_all_cells_V": {"mean": -0.513, "standard_error": 0.077, "cells": 126, "mean_from_the_stack_with_no_layer": -0.243}, "r2SCAN": {"vacuum_step_hafnia_less_silica_eV": -2.487, "slab_gap_eV": 3.342, "highest_filled_state_shares": {"O": 0.96, "Si": 0.03, "Hf": 0.0, "Ge": 0.01, "Ba": 0.0}, "lowest_empty_state_shares": {"O": 0.41, "Si": 0.0, "Hf": 0.54, "Ge": 0.05, "Ba": 0.0}, "threshold_shift_V": 0.899, "largest_force_left_eV_per_angstrom": 0.099, "dopants": {"Ba": {"effective_coordination_number": 5.12, "oxygen_bond_angstrom": 2.75, "share_of_its_oxygens_on_Si": 0.0, "share_of_its_oxygens_on_Hf": 1.0}, "Ge": {"effective_coordination_number": 4.3, "oxygen_bond_angstrom": 1.79, "share_of_its_oxygens_on_Si": 0.32, "share_of_its_oxygens_on_Hf": 0.64}}, "Si_O_Si_bridges": 44, "oxygens_on_one_Si": 8, "O_O_bonds": 0}, "structure_from_the_learned_potentials": {"cell_angstrom": [10.5, 10.5, 29.0], "elements": "O Si O O Si O O O O O O O Si Si O O Si Si O O Si O O O O O O Si Si O Si Si O Si Si Si O Si O O O Si Si O O O O O Si Si O O Si Si O O O O O O Si O O O O Si O O O O Si O O O O Hf O O Hf O O O O O O O Hf O O O O O O Hf O O O O Hf O O O Hf Hf O O Hf Hf O O O O O O O O Hf O Hf O Hf Hf O Hf O Hf O Hf O Hf Hf O Hf O O Hf O Hf Hf O O Hf O Hf O O O O O O Ge O O O Ba Ge O Ge Ge O Ge O O O Ba Ge", "tags": "1110101000100111000001001001111110110001010111110001001000010100101100101222221122111122212121221122121111222111111212221222212121112121222112111111111111111111111111", "positions_angstrom": [[2.749, 5.58, 10.152], [2.017, 8.586, 11.888], [10.465, 1.656, 10.362], [10.174, 3.996, 5.105], [8.915, 1.23, 10.562], [6.128, 1.006, 5.583], [8.896, 10.382, 11.472], [4.032, 7.667, 8.206], [0.287, 7.834, 7.421], [8.171, 8.088, 7.77], [5.22, 0.224, 12.566], [9.475, 1.37, 5.496], [5.433, 10.312, 6.477], [3.189, 4.188, 9.413], [9.759, 8.574, 9.782], [8.107, 2.437, 11.243], [9.619, 8.668, 8.171], [2.504, 10.096, 6.739], [2.319, 4.42, 5.483], [2.261, 8.677, 5.937], [0.765, 8.012, 5.876], [6.954, 6.864, 9.86], [1.303, 0.606, 6.366], [10.314, 9.224, 5.266], [8.782, 7.778, 12.207], [5.412, 8.695, 6.16], [7.575, 3.194, 5.407], [3.433, 6.196, 11.512], [5.483, 10.323, 10.993], [4.545, 3.688, 10.188], [7.561, 3.433, 12.373], [6.197, 7.479, 11.145], [10.161, 4.205, 9.7], [4.936, 7.294, 6.902], [4.524, 3.513, 11.818], [0.576, 3.155, 10.504], [6.409, 2.52, 7.709], [6.594, 1.3, 8.77], [6.242, 6.45, 7.349], [2.017, 3.122, 9.762], [8.523, 5.543, 8.329], [9.561, 8.887, 11.373], [10.264, 0.127, 6.15], [8.15, 1.077, 9.147], [0.534, 3.66, 12.026], [2.761, 9.791, 12.716], [5.857, 1.206, 10.215], [3.947, 4.928, 12.385], [9.132, 2.937, 5.813], [0.816, 5.0, 5.737], [6.099, 10.469, 7.96], [2.223, 8.31, 10.299], [6.217, 2.586, 6.084], [9.75, 4.507, 8.203], [7.962, 4.947, 12.017], [9.269, 3.171, 7.418], [0.504, 5.069, 7.335], [4.152, 6.164, 6.026], [0.719, 6.55, 5.173], [4.244, 9.762, 10.151], [3.755, 4.588, 6.256], [4.603, 7.175, 10.94], [2.544, 9.824, 8.331], [3.454, 4.271, 7.82], [0.49, 8.959, 12.125], [7.463, 6.754, 8.342], [3.464, 2.309, 12.151], [6.509, 9.088, 11.026], [3.888, 0.28, 6.336], [4.923, 3.544, 5.758], [3.351, 8.778, 9.241], [9.679, 10.195, 7.613], [0.921, 2.729, 19.28], [2.829, 2.418, 21.875], [0.104, 2.409, 22.07], [4.234, 7.659, 22.365], [2.862, 0.66, 23.826], [8.113, 0.661, 23.826], [7.126, 6.446, 16.678], [1.254, 1.302, 16.845], [0.097, 5.906, 22.074], [8.107, 4.16, 23.841], [9.181, 4.158, 20.253], [8.721, 5.468, 17.994], [0.749, 5.765, 19.102], [6.348, 2.339, 18.215], [9.48, 4.156, 22.365], [2.858, 4.158, 23.836], [0.423, 0.654, 23.885], [0.528, 9.356, 17.822], [2.821, 5.903, 21.878], [6.615, 4.143, 19.893], [8.071, 5.904, 21.88], [7.87, 5.79, 19.816], [8.08, 2.42, 21.88], [0.104, 9.404, 22.066], [1.567, 0.38, 19.743], [1.597, 7.942, 19.861], [1.571, 2.408, 23.458], [8.11, 7.657, 23.831], [9.018, 7.679, 20.002], [5.669, 7.664, 23.895], [5.261, 0.645, 18.5], [10.237, 4.093, 18.397], [3.843, 2.391, 18.16], [5.264, 0.08, 16.671], [4.234, 4.16, 22.365], [6.822, 2.412, 23.462], [5.35, 9.408, 22.073], [8.614, 10.419, 17.969], [9.351, 0.706, 20.252], [6.268, 6.505, 18.888], [6.764, 0.738, 20.082], [3.68, 4.175, 20.18], [3.154, 1.22, 14.64], [0.419, 7.657, 23.89], [5.208, 4.043, 18.364], [5.673, 0.66, 23.888], [9.485, 7.655, 22.362], [5.666, 4.16, 23.894], [8.016, 9.648, 19.679], [4.239, 0.662, 22.361], [2.858, 7.657, 23.832], [6.817, 5.909, 23.465], [5.355, 2.413, 22.072], [7.804, 2.4, 19.695], [5.347, 5.912, 22.079], [10.49, 0.78, 18.349], [2.828, 9.407, 21.877], [2.582, 6.067, 19.824], [10.381, 7.556, 18.116], [9.12, 2.453, 18.12], [1.57, 9.404, 23.457], [8.481, 3.063, 13.68], [8.08, 9.407, 21.878], [2.713, 2.246, 19.808], [0.416, 4.156, 23.891], [9.49, 0.656, 22.36], [6.82, 9.409, 23.459], [3.979, 0.606, 20.256], [3.464, 5.607, 18.021], [1.566, 5.904, 23.462], [4.158, 7.428, 20.139], [2.044, 2.671, 15.63], [9.754, 5.626, 13.779], [2.496, 7.132, 12.484], [5.42, 7.67, 16.834], [6.466, 6.903, 12.601], [7.63, 6.758, 14.828], [1.415, 6.986, 16.672], [3.621, 0.808, 13.021], [5.956, 3.221, 12.507], [3.638, 9.248, 18.48], [3.126, 4.453, 15.516], [2.721, 9.446, 16.042], [8.146, 6.38, 13.136], [0.55, 3.018, 14.532], [2.551, 9.438, 19.923], [10.043, 3.942, 13.467], [1.087, 4.183, 16.921], [2.297, 5.476, 16.641], [6.115, 4.743, 16.821], [6.168, 9.196, 19.01], [8.629, 7.839, 17.2], [7.363, 9.821, 15.686], [5.077, 7.896, 18.582]]}, "structure_after_r2SCAN": {"cell_angstrom": [10.5, 10.5, 29.0], "elements": "O Si O O Si O O O O O O O Si Si O O Si Si O O Si O O O O O O Si Si O Si Si O Si Si Si O Si O O O Si Si O O O O O Si Si O O Si Si O O O O O O Si O O O O Si O O O O Si O O O O Hf O O Hf O O O O O O O Hf O O O O O O Hf O O O O Hf O O O Hf Hf O O Hf Hf O O O O O O O O Hf O Hf O Hf Hf O Hf O Hf O Hf O Hf Hf O Hf O O Hf O Hf Hf O O Hf O Hf O O O O O O Ge O O O Ba Ge O Ge Ge O Ge O O O Ba Ge", "tags": "1110101000100111000001001001111110110001010111110001001000010100101100101222221122111122212121221122121111222111111212221222212121112121222112111111111111111111111111", "positions_angstrom": [[2.81, 5.537, 10.166], [2.084, 8.545, 11.868], [10.5, 1.605, 10.247], [10.174, 3.996, 5.105], [8.958, 1.204, 10.513], [6.128, 1.006, 5.583], [8.95, 10.369, 11.442], [4.032, 7.667, 8.206], [0.287, 7.834, 7.421], [8.171, 8.088, 7.77], [5.351, 0.135, 12.515], [9.475, 1.37, 5.496], [5.433, 10.312, 6.477], [3.24, 4.151, 9.413], [9.799, 8.55, 9.772], [8.189, 2.407, 11.239], [9.619, 8.668, 8.171], [2.504, 10.096, 6.739], [2.319, 4.42, 5.483], [2.261, 8.677, 5.937], [0.765, 8.012, 5.876], [6.975, 6.799, 9.87], [1.303, 0.606, 6.366], [10.314, 9.224, 5.266], [8.958, 7.77, 12.243], [5.412, 8.695, 6.16], [7.575, 3.194, 5.407], [3.482, 6.149, 11.528], [5.566, 10.262, 10.935], [4.598, 3.653, 10.196], [7.655, 3.414, 12.362], [6.266, 7.441, 11.164], [10.208, 4.177, 9.689], [4.936, 7.294, 6.902], [4.606, 3.478, 11.827], [0.63, 3.088, 10.435], [6.409, 2.52, 7.709], [6.594, 1.3, 8.77], [6.242, 6.45, 7.349], [2.081, 3.065, 9.725], [8.523, 5.543, 8.329], [9.647, 8.892, 11.349], [10.264, 0.127, 6.15], [8.149, 1.063, 9.128], [0.643, 3.496, 11.987], [2.895, 9.706, 12.687], [5.878, 1.191, 10.218], [4.006, 4.882, 12.401], [9.132, 2.937, 5.813], [0.816, 5.0, 5.737], [6.099, 10.469, 7.96], [2.278, 8.257, 10.285], [6.217, 2.586, 6.084], [9.75, 4.507, 8.203], [8.017, 4.928, 11.974], [9.269, 3.171, 7.418], [0.504, 5.069, 7.335], [4.152, 6.164, 6.026], [0.719, 6.55, 5.173], [4.29, 9.728, 10.134], [3.755, 4.588, 6.256], [4.671, 7.136, 11.032], [2.544, 9.824, 8.331], [3.454, 4.271, 7.82], [0.586, 9.042, 12.076], [7.463, 6.754, 8.342], [3.558, 2.264, 12.192], [6.598, 9.039, 10.946], [3.888, 0.28, 6.336], [4.923, 3.544, 5.758], [3.365, 8.779, 9.22], [9.679, 10.195, 7.613], [1.62, 2.458, 19.301], [3.518, 2.111, 21.906], [0.792, 2.103, 22.101], [4.922, 7.352, 22.396], [3.55, 0.354, 23.857], [8.802, 0.354, 23.858], [7.742, 6.118, 16.69], [1.71, 1.148, 16.786], [0.786, 5.599, 22.106], [8.796, 3.853, 23.872], [9.874, 3.864, 20.299], [9.314, 5.078, 18.021], [1.41, 5.497, 19.116], [7.051, 2.042, 18.249], [10.169, 3.85, 22.397], [3.546, 3.851, 23.867], [1.111, 0.348, 23.916], [1.265, 9.088, 17.758], [3.509, 5.597, 21.909], [7.292, 3.845, 19.94], [8.759, 5.597, 21.911], [8.549, 5.493, 19.832], [8.769, 2.113, 21.911], [0.793, 9.097, 22.098], [2.266, 0.084, 19.713], [2.311, 7.67, 19.85], [2.26, 2.102, 23.489], [8.799, 7.35, 23.862], [9.689, 7.382, 20.003], [6.357, 7.357, 23.926], [5.958, 0.341, 18.517], [10.889, 3.792, 18.437], [4.553, 2.04, 18.238], [5.967, -0.217, 16.698], [4.922, 3.854, 22.396], [7.511, 2.105, 23.494], [6.038, 9.102, 22.105], [9.326, 10.018, 18.008], [10.037, 0.397, 20.287], [6.945, 6.21, 18.92], [7.448, 0.436, 20.113], [4.373, 3.876, 20.215], [3.445, 1.039, 14.619], [1.107, 7.351, 23.921], [5.891, 3.713, 18.407], [6.362, 0.354, 23.919], [10.174, 7.348, 22.394], [6.355, 3.853, 23.925], [8.703, 9.34, 19.736], [4.928, 0.355, 22.393], [3.547, 7.35, 23.864], [7.506, 5.602, 23.497], [6.043, 2.106, 22.104], [8.476, 2.107, 19.739], [6.035, 5.605, 22.11], [11.157, 0.472, 18.357], [3.516, 9.101, 21.908], [3.25, 5.768, 19.835], [11.108, 7.298, 18.074], [9.787, 2.134, 18.178], [2.259, 9.098, 23.489], [8.605, 3.072, 13.661], [8.768, 9.101, 21.909], [3.392, 1.944, 19.843], [1.105, 3.849, 23.923], [10.179, 0.35, 22.391], [7.509, 9.102, 23.491], [4.648, 0.266, 20.298], [4.1, 5.245, 18.028], [2.255, 5.597, 23.493], [4.834, 7.129, 20.169], [2.313, 2.522, 15.482], [9.956, 5.572, 13.627], [2.504, 7.076, 12.472], [6.074, 7.363, 16.887], [6.631, 6.939, 12.631], [7.927, 6.646, 14.82], [2.128, 6.726, 16.678], [3.771, 0.713, 12.958], [6.048, 3.196, 12.504], [4.356, 8.966, 18.497], [3.616, 4.151, 15.406], [3.432, 9.254, 16.044], [8.311, 6.329, 13.08], [0.721, 2.993, 14.544], [3.28, 9.16, 19.947], [10.203, 3.869, 13.426], [1.677, 3.975, 16.934], [2.963, 5.19, 16.624], [6.731, 4.427, 16.839], [6.868, 8.884, 19.053], [9.37, 7.426, 17.12], [8.067, 9.412, 15.676], [5.755, 7.607, 18.622]]}, "run_times": ["melt and quench of 2 cells with the learned potential PET-MAD, 64 runs (166 atoms): 2,185 to 6,612 s each on 4 vCPUs (AMD EPYC, Intel Xeon).", "r²SCAN relaxation, 128 runs (166 atoms): 106 to 1,053 s each on 16 vCPUs (AMD EPYC, Intel Xeon).", "HSE06 single point, 4 runs (166 atoms): 388 to 528 s each on 16 vCPUs (AMD EPYC)."]}